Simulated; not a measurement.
{"formula": "ScHf3Ir4", "space_group": "Pmmm", "property": "orbital make-up of the electronic states", "method": {"name": "r²SCAN, with Löwdin's projections of the states", "program": "our DFT code", "known_error": "In our tests on 61 crystals, our DFT code and VASP agreed within 0.05 eV on a centre and 1 point on a share nine times in ten, but another choice of orbitals often changes a share by 10 to 60% of itself, and typically moves a centre by 0.1 eV, or by 0.3 for an early metal's d and 0.7 for a metal's p."}, "notes": ["Our DFT code projects the states on free atoms' orbitals, made orthogonal by Löwdin's method, and our own script averages over energy, so counts and shares are approximate.", "A shell's centre is the mean energy of the middle 80% of its filled states, over all its element's atoms, and its marks are the means around their 10% and 90% points. Its count includes its share of the bonds, so a formally empty shell has one too.", "Energies are from the Fermi level, and states are counted down to −12 eV, or −17 for Sc 3d and Hf 5d. A shell may have gaps between its marks, so its centre is a mean and needn't be a level. Weight in a distant band can pull a mark far out, and the centre too.", "Densities of states are of both spins, and are converged to about 5%, except beside narrow peaks and in dips. Those at the Fermi level are averaged over about 0.1 eV, so beside a steep edge they take in its tail.", "The rest of the states lies in shells that aren't named, such as most elements' outer s, or in no orbital, as between the atoms. Most metals' empty p shells aren't projected on, so their neighbours' counts and shares take in part of that weight.", "The d shell of Sc is wide enough to take in part of the neighbours' states, so its weight in the filled states and at the Fermi level can be too high.", "These states are calculated without spin–orbit coupling, which would split Hf 5d and Ir 5d."], "structure": {"cell": {"a": 3.552, "b": 4.397, "c": 8.786}, "sites": [["Sc", "1a", 0, 0, 0], ["Hf", "1c", 0, 0, 0.5], ["Hf", "2r", 0, 0.5, 0.2467], ["Ir", "1f", 0.5, 0.5, 0], ["Ir", "1h", 0.5, 0.5, 0.5], ["Ir", "2s", 0.5, 0, 0.2524]], "relaxed_in": "r²SCAN", "starting_structure": "a calculated one from the Alexandria database"}, "values": {"filled_shells": {"Sc 3d": {"electrons_per_atom": 1.8, "centre_eV": -3.19, "lower_mark_eV": -5.5, "upper_mark_eV": -0.7}, "Hf 5d": {"electrons_per_atom": 2.9, "centre_eV": -3.76, "lower_mark_eV": -5.9, "upper_mark_eV": -1.0}, "Ir 5d": {"electrons_per_atom": 8.0, "centre_eV": -3.66, "lower_mark_eV": -5.3, "upper_mark_eV": -2.0}}, "states_at_the_fermi_level_per_eV_per_atom": 0.66, "mean_states_per_eV_per_atom_in_ranges_from_the_fermi_level": {"−1.5 to 0 eV": 0.34, "−0.3 to 0 eV": 0.44, "0 to 0.3 eV": 0.83, "0 to 1.5 eV": 1.0}, "shares_at_the_fermi_level_percent": {"Hf 5d": 40, "Ir 5d": 34, "Sc 3d": 10, "the rest": 16}, "states_at_the_fermi_level_per_eV_per_atom_of_its_element": {"Sc 3d": 0.55, "Hf 5d": 0.7, "Ir 5d": 0.44}}, "ground_state": {"method": "r²SCAN", "program": "our DFT code", "energy_above_hull_meV_per_atom": 68, "magnetic_order": "none"}, "notes_on_the_results": {"notes": ["Within 1.5 eV of the Fermi level the density of states, per eV and atom and averaged over about 0.1 eV, is highest (1.19) at +1.00 eV. Within 1.5 eV of the Fermi level it is lowest (0.28) at −0.85 eV."]}, "run_times": {"this_property": ["Our DFT code, r²SCAN single point with density of states (8 atoms, 320 k-points, 2,280-point k-mesh for the density of states): 25 s on 16 vCPUs (AMD EPYC)."]}}